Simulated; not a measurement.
{"formula": "MgHgZn2S4", "space_group": "I-42m", "property": "large polarons", "method": {"name": "r²SCAN, by Fröhlich's model and Feynman's solution of it, from the band masses, the Born charges and the vibrations at Γ", "program": "dft", "known_error": "In our tests on six simple semiconductors and halides, the electrons' coupling lay within 20% of the value that follows from measurements in five (listed by Devreese, arXiv:cond-mat/0004497) and was half of it in CuCl (whose measured phonon we took from memory), and holes, edges of d or f bands and compounds of Pb, Bi or Po weren't tested."}, "notes": ["Spin–orbit coupling is left out. Where an edge is made of the levels of Hg, other than s levels, it can change that carrier's mass severalfold, and the other values change with the mass.", "Masses are in electron masses, at the polar phonons' energy from each band edge, and α is the Fröhlich coupling. The model leaves out short-range forces, which can trap a carrier whatever its α.", "The remaining notes are on the crystal's structure and ground state.", "The gap in r²SCAN is typically 20 to 30% too narrow, by our tests."], "structure": {"cell": {"a": 5.544, "c": 11.337}, "sites": [["Mg", "2a", 0, 0, 0], ["Hg", "2b", 0, 0, 0.5], ["Zn", "4d", 0, 0.5, 0.25], ["S", "8i", 0.2406, 0.2406, 0.1358]], "relaxed_in": "r²SCAN", "starting_structure": "a calculated one from the Alexandria database"}, "values": {"electron_frohlich_coupling": 0.777, "electron_polaron_binding_meV": 26, "electron_polaron_mass_m_e": 0.24, "hole_frohlich_coupling": 1.53, "hole_polaron_binding_meV": 51, "hole_polaron_mass_m_e": 1.0, "mean_longitudinal_polar_phonon_meV": 33}, "ground_state": {"method": "r²SCAN", "program": "dft", "energy_above_hull_meV_per_atom": 31, "magnetic_order": "none"}, "notes_on_the_results": {"notes": ["ε∞ is 5.52 and ε₀ is 9.89, and 1/ε∞ − 1/ε₀, as a mean over directions, is 0.0802. The longitudinal polar modes that screen most lie between 9 and 49 meV. One mean stands for them only roughly.", "Electrons, at Γ: the conductivity mass is 0.21, and α uses ⟨√m⟩² = 0.21. Summed over the polar modes, α is 0.78, and with a mean phonon of 33 meV the length √(ħ/2mω) is 23.6 Å. The polaron is bound by 25.8 meV, and its mass is 0.24.", "Holes, at Γ: the conductivity mass is 0.73, and α uses ⟨√m⟩² = 0.81, over 2 bands. Summed over the polar modes, α is 1.53, and with a mean phonon of 33 meV the length √(ħ/2mω) is 11.9 Å. The polaron is bound by 51.4 meV, and its mass is 1.0. With the band's anisotropy, the coupling is taken to add to the polaron's mass as α = 1.72 would in a round band. The bands' mixing, which is left out, would make the polaron heavier. By direction and band, the masses run from about 0.18 to 4.6 or more, so one mass stands for them only roughly."]}, "run_times": {"this_property": ["r²SCAN DFPT Γ-point phonons, permittivity and Born charges with their ground state (8 atoms, 5×5×5 k-mesh, further k-points of its own for the field's response): 35 s on 16 vCPUs (AMD EPYC).", "r²SCAN single point with band energies (8 atoms, 75 k-points, bands at 49 k-points): 10 s on 4 vCPUs (AMD EPYC).", "Together these used 10 vCPU-minutes."]}}